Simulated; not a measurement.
{"formula": "Ni2Pd2Pt", "space_group": "Immm", "property": "magnetic ground state among collinear orders", "method": {"name": "r²SCAN", "program": "dft", "known_error": "On metals of V to Ni other than oxides and halides in our tests, it told rightly whether a magnet has a net moment or is an antiferromagnet in 82 of 96, made strong magnets' net moments 14% too large on average, and gave moments to 13 of 22 that have no magnetic order. Its competing phases and elements may have used any of our builds. Put on one zero, their energies agreed within 0.13 meV per atom in nine of ten, but about one magnetic run in fifty ended in another state."}, "notes": ["The moments are spins alone, and a site's is that within a sphere whose radius is about 0.4 of its atom's shortest bond.", "The values with spin–orbit coupling rest on a further run, with no atom moved and the spins started along c. All the others leave it out.", "Moments that are too large can reverse the polarisation's sign, as they do in iron.", "In our tests r²SCAN made most magnetic metals' net moments too large, a few by over half. A weak moment can be several times too large, and even a large one may not be real."], "caution": "Some of these results are doubtful; see the notes after them.", "structure": {"cell": {"a": 2.721, "b": 3.604, "c": 13.711}, "sites": [["Ni", "4i", 0, 0, 0.4032], ["Pd", "4i", 0, 0, 0.1949], ["Pt", "2a", 0, 0, 0]], "relaxed_in": "r²SCAN", "starting_structure": "a calculated one from the Alexandria database"}, "values": {"magnetic_order": "ferromagnetic", "kind_of_order_is_decided_in_this_method": true, "net_moment_μB_per_formula_unit": 2.79, "magnetisation_T": 0.48, "site_moments_μB": {"Ni": 0.98, "Pd": 0.3, "Pt": 0.44}, "spin_polarisation_at_fermi_level_percent": -76, "with_spin_orbit": {"sizes_of_spin_moments_μB": {"Ni": 0.99, "Pd": 0.3, "Pt": 0.43}, "net_spin_moment_μB_per_formula_unit": 2.82}, "without_it_on_the_same_k_points": {"sizes_of_spin_moments_μB": {"Ni": 1.0, "Pd": 0.31, "Pt": 0.45}, "net_spin_moment_μB_per_formula_unit": 2.88}, "list_of_orders": [{"order": "parallel spins", "energy_meV_per_magnetic_atom": 0}, {"order": "spins opposed in none of the Ni–Ni pairs at 2.66 Å, none at 2.72 Å, none at 3.60 Å and all at 4.77 Å", "energy_meV_per_magnetic_atom": 32}, {"order": "spins opposed in none of the Ni–Ni pairs at 2.66 Å, none at 2.72 Å, all at 3.60 Å and half at 4.77 Å (no moment on Pt)", "energy_meV_per_magnetic_atom": 61}, {"order": "spins opposed in all of the Ni–Ni pairs at 2.66 Å, none at 2.72 Å, none at 3.60 Å and all at 4.77 Å (no moment on Pt)", "energy_meV_per_magnetic_atom": 69}]}, "ground_state": {"method": "r²SCAN", "program": "dft", "energy_above_hull_meV_per_atom": 28}, "notes_on_the_results": {"notes": ["By their coarse meshes of k-points, the list's energies can be several meV off.", "The polarisation is averaged over about 0.1 eV, and is negative since it favours the minority spin.", "This is the lowest state found from 16 collinear starts. The list's distances and energies, per Ni, are from rougher runs with fewer k-points, on the structure relaxed from parallel spins. With the two compared states relaxed and with the full k-points, the best other state lies 28 meV per Ni higher. The list leaves out further states, from +72 up."]}}